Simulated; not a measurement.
{"formula": "Nb2CS2", "space_group": "P-3m1", "property": "Seebeck coefficient against doping and temperature", "of": {"carriers": "electrons"}, "method": {"name": "Boltzmann equation at a constant relaxation time, on HSE06's bands with spin–orbit coupling, as our own script fitted them to its levels and r²SCAN's", "program": "The DFT code and BoltzTraP2 26.3.1", "known_error": "In our tests on five undoped semimetals at 300 K, it had the wrong sign in two, and missed the measured coefficients by 8 to 79 μV/K, while it gave another, Fe₂VAl, a false gap of about 1 eV. In later tests with the DFT code on ScAs and WSi₂, whose bands overlap by over 1 eV, it had the right signs, and missed their small coefficients by up to 7 μV/K. Our only test on a doped crystal whose bands overlap by over 0.1 eV in r²SCAN was Cu₃SbSe₄, which is really a semiconductor, and there it missed measured coefficients by up to 370 μV/K."}, "notes": ["Each mass is that of one parabolic band with as many electrons and the same conductivity or Seebeck coefficient. Those are of the electrons alone, and count the undoped crystal's own among them.", "While one sign of carrier conducts, the coefficient depends on how the relaxation time changes with energy, and not on its length. The second set of values has scattering in proportion to the density of states, which in doped crystals missed measurements by more, nearly always falling short, and sometimes had the wrong sign. Among undoped semimetals it had the measured sign in CoSi, NbP, NbAs, TaAs and ScAs, but on r²SCAN's bands not in Fe₂VAl.", "Doping only moves the Fermi level in the static crystal's bands, which is crude at 10²¹ per cm³. Phonon drag and polarons are left out, and whether the crystal can be so doped or so heated isn't calculated."], "caution": "Some of these results are doubtful; see the notes after them.", "structure": {"cell": {"a": 3.279, "c": 8.64}, "sites": [["Nb", "2d", "1/3", "2/3", 0.1379], ["C", "1a", 0, 0, 0], ["S", "2d", "1/3", "2/3", 0.6746]], "relaxed_in": "r²SCAN+rVV10", "starting_structure": "a measured one from the Crystallography Open Database"}, "values": {"seebeck_coefficient_microvolt_per_K": null}, "ground_state": {"method": "r²SCAN+rVV10", "program": "dft", "energy_above_hull_meV_per_atom": 36, "magnetic_order": "none"}, "notes_on_the_results": {"notes": ["The interpolation puts a band edge 55 meV beyond every calculated level, which is more than our check allows. So the figures are only a guide, and aren't counted as this crystal's values.", "The bands are r²SCAN's, corrected by a fit to HSE06's own levels at 74 k-points. Near the edges the fit misses a point that is left out of it by about 19 meV, on average.", "The bands have an overlap of 1.41 eV, against an overlap of 1.15 eV in r²SCAN with spin–orbit coupling. A narrow gap or an overlap can change much with the method, and these results with it.", "Within 0.3 eV of their bottom, the conduction bands have minima at a point near k = (0.14, 0.14, 0.5) (6 valleys), at A (one valley, 0.09 eV higher), at Γ (one valley, 0.17 eV higher) and at a point near k = (0, 0, 0.08) (2 valleys, 0.22 eV higher). Here k is in the reciprocal axes of the conventional cell. Near the conduction band's bottom the fit misses one of HSE06's own levels by 46 meV, so a valley there may be only the fit's, and the electrons' masses and coefficients may be well off. Valleys with a barrier of under 15 meV between them count as one.", "BoltzTraP2 interpolated the bands from 585 k-points that symmetry leaves distinct, and misses further points in and around the overlap by about 12 meV.", "If the real crystal has a gap, even HSE06 may leave it too narrow or closed, since the structure was relaxed without one, which can move the bonds that set it.", "The undoped crystal's own electrons and holes change the coefficient by 10 μV/K or more up to 10²¹ per cm³ at 300 K, up to 10²¹ at 600 K and up to 10²¹ at 900 K, and the second set's often at heavier doping and lower temperature too. Those values hang on the overlap, and on giving electrons and holes the same relaxation time.", "The undoped values hang on the overlap, and the coefficient above all on the assumption that electrons and holes have the same relaxation time. At 300, 600 and 900 K the two sets disagree even in its sign, so the bands alone don't settle it.", "The values without an axis are for grains of all orientations side by side. It can conduct under 5% as well along c as it does at best, so the coefficient there is of little use, and a few carriers of the other sign can set it.", "The highest power factor is sought among the dopings of 10¹⁷ to 10²¹ per cm³ that give the coefficient the carriers' own sign, and leave the Fermi level within 0.5 eV of the overlap. At 300, 600 and 900 K it is still rising at one of those limits. At 300, 600 and 900 K its coefficient is under 100 μV/K in size, so the carriers' own conduction of heat would leave a poor thermoelectric."]}, "run_times": {"this_property": ["r²SCAN single point, 2 runs (5 atoms): 4 s (144 k-points) and 9 s (1,125 k-points) on 4 vCPUs (AMD EPYC).", "r²SCAN single point with band energies (5 atoms, 576 k-points, bands at 323 k-points): 9 s on 4 vCPUs (AMD EPYC).", "r²SCAN+SOC single point with band energies, 7 runs (5 atoms, 845 k-points): from 7 s (bands at 19 k-points) to 12 s (bands at 134 k-points) on 16 vCPUs (AMD EPYC), summing to 71 s.", "Gaussian-process model of a hybrid's correction to the bands, 4 runs: 1 to 2 s each on 4 vCPUs (Intel Xeon), summing to 7 s.", "HSE06+SOC single point with band energies, 3 runs (5 atoms, 144 k-points, light settings): from 44 s (bands at 17 k-points) to 47 s (bands at 21 k-points) on 16 vCPUs (AMD EPYC), summing to 2.3 min.", "BoltzTraP2, band interpolation and Boltzmann transport (5 atoms, 8 bands, 585 irreducible k-points): 15 s on 4 vCPUs (Intel Xeon).", "BoltzTraP2, band interpolation and search for valleys (5 atoms, 8 bands, 585 irreducible k-points): 8 s on 4 vCPUs (Intel Xeon).", "Together these used 59 vCPU-minutes."]}}